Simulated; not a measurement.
{"formula": "Mn2Rh", "space_group": "Cmcm", "property": "Bader charges", "method": {"name": "r²SCAN, with Bader's analysis of the density", "program": "our DFT code", "known_error": "In our tests on over 100 crystals, our DFT code's and VASP's mean charges of an element differed by 0.01 e in the median, and by about 0.3 e at most, in perchlorates, where our DFT code's match a calculation with all the electrons."}, "notes": ["Sites are numbered by element in the order of the structure's list, and are given only where an element's atoms differ by 0.05 e or more.", "A Bader charge is not an oxidation state: in a salt it's usually smaller, and in an alloy it also counts how the atoms share the space.", "Our own script averages the atoms' charges, and gives any maximum of the density on a bond between two like atoms of a non-metal or metalloid to those atoms.", "Electrons between the atoms, as in an electride, count as an atom's unless the density has a maximum there.", "The remaining notes are on the crystal's structure and ground state.", "r²SCAN can give a metal moments that are too large, or that the real one lacks, and can choose the wrong order.", "r²SCAN's large moments on Mn made several metals' volumes over 5% too large in our tests."], "values": {"mean_charges_e": {"Mn": 0.51, "Rh": -1.01}, "charges_of_unlike_sites_e": {"Mn1": 0.58, "Mn2": 0.43}, "mean_basin_volumes_Å3": {"Mn": 11.9, "Rh": 18.1}}, "structure": {"cell": {"a": 3.753, "b": 11.73, "c": 3.8}, "sites": [["Mn", "4c", 0, 0.0772, 0.25], ["Mn", "4c", 0, 0.7536, 0.25], ["Rh", "4c", 0, 0.413, 0.25]], "relaxed_in": "r²SCAN", "starting_structure": "a calculated one from the Alexandria database"}, "ground_state": {"method": "r²SCAN", "program": "our DFT code", "energy_above_hull_meV_per_atom": 0, "magnetic_order": "antiferromagnetic"}, "run_times": {"this_property": ["Our DFT code, r²SCAN single point with Bader charges (6 atoms, 972 k-points, spin-polarised): 2.1 min on 4 vCPUs (AMD EPYC)."]}}